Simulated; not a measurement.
{"formula": "Ag2HgSiSe3S", "space_group": "Cm", "property": "a calculation that gave no result", "of": {"calculation": "a switching path"}, "method": {"name": "a switching path, for the crystal as relaxed in r²SCAN+rVV10", "program": "The DFT code for the ground state"}, "notes": ["The remaining notes are on the crystal's structure and ground state.", "r²SCAN+rVV10 puts Cu's and Ag's filled d levels too high, so such a compound's gap is typically 0.6 to 1.1 eV too narrow, and can close."], "caution": "The crystal's structure or ground state is in some doubt; see the notes after the results.", "structure": {"cell": {"a": 8.233, "b": 8.092, "c": 7.083, "beta": 124.71}, "sites": [["Ag", "4b", 0, 0.2216, 0], ["Hg", "2a", 0.5828, 0, 0.5001], ["Si", "2a", 1.0372, 0, 0.4786], ["Se", "2a", 0.6978, 0, 0.2221], ["Se", "4b", 0.1248, 0.2211, 0.7218], ["S", "2a", 0.1646, 0, 0.2918]], "relaxed_in": "r²SCAN+rVV10", "starting_structure": "a calculated one from the Open Quantum Materials Database"}, "ground_state": {"method": "r²SCAN+rVV10", "program": "dft", "energy_above_hull_meV_per_atom": 42, "magnetic_order": "none"}, "notes_on_the_results": {"notes": ["The polarisation would be the change from a reference, a non-polar structure halfway to the reversed crystal, and each one that DFT was given couldn't be relaxed, or changed too far as it relaxed. The search found only far references, which take a large shear, or a shift of over 1.2 Å for some atom or 0.56 Å as a root mean square. A real crystal may well not switch by so long a route.", "The remaining notes are on the crystal's structure and ground state.", "The crystal's relaxation moved far from the starting structure."]}, "run_times": {"this_calculation": ["The learned potential PET-OMat, screening of polarisation-switching paths (8 atoms, 2 paths): 12 s on 4 vCPUs (AMD EPYC).", "r²SCAN+rVV10 relaxation, 4 runs (8 atoms): from 14 s (245 k-points, 6 steps) to 27 s (100 k-points, 20 steps) on 16 vCPUs (AMD EPYC), summing to 84 s.", "r²SCAN+rVV10 single point, 2 runs (8 atoms): 10 s (600 k-points) and 18 s (588 k-points) on 16 vCPUs (AMD EPYC).", "Together these used 31 vCPU-minutes."]}}